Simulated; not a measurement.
{"formula": "CaMgAg4In2", "space_group": "R-3m", "property": "relaxed structure and formation energy", "method": {"name": "r²SCAN", "program": "dft", "known_error": "On alloys and other crystals with few anions or none in our tests, it missed measured formation enthalpies by 0.05 eV per atom and volumes by 1.5% on average. Its competing phases and elements may have used any of our builds. Put on one zero, their energies agreed within 0.13 meV per atom in nine of ten, but about one magnetic run in fifty ended in another state."}, "notes": ["A learned potential took the relaxation's first steps, and DFT finished it. No distortion of lower symmetry was looked for, except any that an order of spins or orbitals brings, so the crystal may be unstable against one.", "The hull is built from a list of measured and predicted phases of these elements, in the same method. Most of those were relaxed by a learned potential and then loosely by DFT, which in a few left the potential's cell as it was.", "In our tests the cohesive energies of 22 transition metals missed by 0.4 eV per atom on average, and a compound carries its elements' errors in proportion.", "The states at the Fermi level are averaged over about 0.1 eV.", "A label such as Ag1 counts that element's sites, in the structure's order.", "Our list of phases has no other structure of this formula, so none was compared."], "values": {"formation_energy_eV_per_atom": -0.226, "energy_above_hull_meV_per_atom": 62, "cohesive_energy_eV_per_atom": 2.73, "band_gap_eV": 0.0, "states_at_fermi_level_per_eV_per_atom": 0.34, "unenhanced_sommerfeld_coefficient_mJ_per_K2_per_mol_of_atoms": 0.8, "density_g_per_cm3": 7.44, "volume_Å3_per_atom": 20.25, "magnetic_order": "none", "dimensions_of_bonding": 3, "is_polar": false, "nearest_neighbours_Å": {"Mg–Ag": 2.76, "Ag–In": 2.87, "Ca–Ag": 3.06}, "neighbours": {"Ca": "8 Ag (6 at 3.06 and 2 at 3.15 Å) and 6 In at 3.42 Å", "Mg": "8 Ag (2 at 2.76 and 6 at 2.92 Å) [cube]", "Ag1": "3 Mg at 2.92 Å, 4 In (1 at 2.93 and 3 at 3.01 Å), 1 Ca at 3.15 Å and 6 Ag (3 at 3.29 and 3 at 3.35 Å)", "Ag2": "1 Mg at 2.76 Å, 4 In (3 at 2.87 and 1 at 3.27 Å), 3 Ca at 3.06 Å and 3 Ag at 3.35 Å", "In": "8 Ag at 2.87 to 3.27 Å and 3 Ca at 3.42 Å"}, "shortest_distances_of_other_pairs_Å": {"Mg–In": 3.45}, "lowest_mixture_of_other_formulas": [{"formula": "Mg3Ag13", "space_group": "P4mm", "share_of_atoms": 0.5, "formation_energy_eV_per_atom": -0.098, "structure_is_by_analogy": true}, {"formula": "CaIn2", "space_group": "P6_3/mmc", "share_of_atoms": 0.375, "formation_energy_eV_per_atom": -0.594, "structure_is_from": "the Materials Project"}, {"formula": "MgAg3", "space_group": "Cmcm", "share_of_atoms": 0.125, "formation_energy_eV_per_atom": -0.13, "structure_is_by_analogy": true}], "energy_above_that_mixture_meV_per_atom": 62}, "structure": {"cell": {"a": 4.814, "c": 24.22}, "sites": [["Ca", "3a", 0, 0, 0], ["Mg", "3b", 0, 0, 0.5], ["Ag", "6c", 0, 0, 0.1302], ["Ag", "6c", 0, 0, 0.3862], ["In", "6c", 0, 0, 0.2513]], "relaxed_in": "r²SCAN", "before_relaxation": {"source": "a calculated one from the Alexandria database", "space_group": "R-3m", "cell": {"a": 4.832, "c": 24.919}, "sites": [["Ca", "3a", 0, 0, 0], ["Mg", "3b", 0, 0, 0.5], ["Ag", "6c", 0, 0, 0.1309], ["Ag", "6c", 0, 0, 0.3877], ["In", "6c", 0, 0, 0.2506]]}}, "notes_on_the_results": {"notes": ["The formation energy is relative to fcc Ca, hcp Mg, fcc Ag and tetragonal In.", "No lower state came from starting with parallel spins."]}, "run_times": {"relaxation_and_ground_state": ["The learned potential PET-MAD, first guess at the structure, which DFT may not use (8 atoms): 15 s on 4 vCPUs (AMD EPYC).", "r²SCAN single point, 5 runs (8 atoms): from 5 s (242 k-points, light settings) to 12 s (242 k-points, spin-polarised, light settings) on 4 vCPUs (AMD EPYC), summing to 43 s.", "r²SCAN relaxation (8 atoms, 256 k-points, 5 steps): 15 s on 4 vCPUs (AMD EPYC).", "r²SCAN single point with band energies (8 atoms, 256 k-points, bands at 154 k-points): 10 s on 16 vCPUs (AMD EPYC).", "Together these used 7.5 vCPU-minutes."]}}